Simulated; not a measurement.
{"formula": "Zn2RuCl8", "space_group": "P-1", "property": "magnetic ground state among collinear orders", "method": {"name": "r²SCAN+rVV10", "program": "dft", "known_error": "On insulators without a U in our tests, it told rightly whether a magnet has a net moment or is an antiferromagnet in 124 of 135, missed measured ordered moments by 0.4 μB on average, and gave an order to 9 of 22 that really have none. Its competing phases and elements may have used any of our builds. Put on one zero, their energies agreed within 0.13 meV per atom in nine of ten, but about one magnetic run in fifty ended in another state."}, "notes": ["The moments are spins alone, and a site's is that within a sphere whose radius is about 0.4 of its atom's shortest bond. That holds only a third to three quarters of a 4d or 5d ion's spin.", "A label such as Cl2 counts that element's sites, in the structure's order.", "Without a U, the gap in r²SCAN+rVV10 of a compound with moments on an open d shell can be several times too narrow."], "caution": "Some of these results are doubtful; see the notes after them.", "structure": {"cell": {"a": 6.037, "b": 6.686, "c": 6.86, "alpha": 64.29, "beta": 89.49, "gamma": 89.7}, "sites": [["Zn", "2i", 0.4764, 0.7214, 0.288], ["Ru", "1a", 0, 0, 0], ["Cl", "2i", 0.1644, 0.6503, 0.1161], ["Cl", "2i", 0.1701, 0.1114, 0.6666], ["Cl", "2i", 0.3152, 0.105, 0.1294], ["Cl", "2i", 0.3527, 0.6175, 0.6389]], "relaxed_in": "r²SCAN+rVV10", "starting_structure": "a calculated one from the Alexandria database"}, "values": {"magnetic_order": "antiferromagnetic", "kind_of_order_is_decided_in_this_method": true, "net_moment_μB_per_formula_unit": 0.0, "site_moments_μB": {"Ru": [1.28, -1.28], "Cl2": [0.08, -0.08], "Cl1": [0.04, -0.04], "Cl3": [0.03, -0.03]}, "list_of_orders": [{"order": "spins opposed in none of the Ru–Ru pairs at 6.04 Å, none at 6.69 Å and all at 6.86 Å", "energy_meV_per_magnetic_atom": -2.4}, {"order": "the ground state's order (spins opposed in none of the Ru–Ru pairs at 6.04 Å, all at 6.69 Å and all at 6.86 Å)", "energy_meV_per_magnetic_atom": -2.0}, {"order": "spins opposed in none of the Ru–Ru pairs at 6.04 Å, all at 6.69 Å and none at 6.86 Å", "energy_meV_per_magnetic_atom": -1.6}, {"order": "parallel spins", "energy_meV_per_magnetic_atom": 0}, {"order": "spins opposed in all of the Ru–Ru pairs at 6.04 Å, all at 6.69 Å and all at 6.86 Å", "energy_meV_per_magnetic_atom": 7.0}]}, "ground_state": {"method": "r²SCAN+rVV10", "program": "dft", "energy_above_hull_meV_per_atom": 23}, "notes_on_the_results": {"notes": ["By their coarse meshes of k-points, the list's energies can be several meV off.", "The crystal's relaxation began in space group C2/m with 11 atoms in the primitive cell, and didn't keep that symmetry.", "Spins are parallel out to 6.04 Å, and opposed in all of the Ru–Ru pairs at 6.69 Å and in all at 6.86 Å. The spins form alternating (011) layers, 5.7 Å apart. With its spins parallel, the net moment is 2.00 μB per formula unit, which counts the spin outside the spheres too.", "This is the lowest state found from 22 collinear starts. The list's distances and energies, per Ru, are from rougher runs with fewer k-points, on one structure close to the final one. With the two compared states relaxed and with the full k-points, this state lies 2.0 meV per Ru below parallel spins. The order that is lowest in the list has no final run to set against this one, so the pattern of the opposed spins is in doubt. The list leaves out further states, from +9.3 up.", "Parallel spins gain 588 meV per Ru by a distortion that changes the crystal's symmetry, to which an opposed order led, and the comparison allows for that.", "The ground state leaves out spin–orbit coupling, which is strong on Ru, and can change or remove the moments, and with them the order and any gap."]}}